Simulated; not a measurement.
{"formula": "Sc3Ru2RhGa3", "space_group": "P-62m", "property": "relaxed structure and formation energy", "method": {"name": "r²SCAN", "program": "dft", "known_error": "On alloys and other crystals with few anions or none in our tests, it missed measured formation enthalpies by 0.05 eV per atom and volumes by 1.5% on average. Its competing phases and elements may have used any of our builds. Put on one zero, their energies agreed within 0.13 meV per atom in nine of ten, but about one magnetic run in fifty ended in another state."}, "notes": ["The hull is built from a list of measured and predicted phases of these elements, in the same method. Most of those were relaxed by a learned potential and then loosely by DFT, which in a few left the potential's cell as it was.", "In our tests the cohesive energies of 22 transition metals missed by 0.4 eV per atom on average, and a compound carries its elements' errors in proportion.", "The states at the Fermi level are averaged over about 0.1 eV.", "The formation energy is relative to hcp Sc (ferromagnetic in r²SCAN, unlike the real metal; the moments lower that metal by about 40 meV per Sc atom), hcp Ru, fcc Rh and α-Ga.", "Our list of phases has no other structure of this formula, so none was compared."], "structure": {"cell": {"a": 7.185, "c": 3.328}, "sites": [["Sc", "3f", 0.3916, 0, 0], ["Ru", "2d", "1/3", "2/3", 0.5], ["Rh", "1a", 0, 0, 0], ["Ga", "3g", 0.7237, 0, 0.5]], "relaxed_in": "r²SCAN", "before_relaxation": {"source": "a calculated one from the Open Quantum Materials Database", "space_group": "P-62m", "cell": {"a": 7.274, "c": 3.306}, "sites": [["Sc", "3f", 0.3881, 0, 0], ["Ru", "2d", "1/3", "2/3", 0.5], ["Rh", "1a", 0, 0, 0], ["Ga", "3g", 0.7193, 0, 0.5]]}}, "values": {"formation_energy_eV_per_atom": -0.693, "energy_above_hull_meV_per_atom": 68, "cohesive_energy_eV_per_atom": 4.99, "band_gap_eV": 0.0, "states_at_fermi_level_per_eV_per_atom": 0.6, "unenhanced_sommerfeld_coefficient_mJ_per_K2_per_mol_of_atoms": 1.41, "density_g_per_cm3": 7.25, "volume_Å3_per_atom": 16.53, "magnetic_order": "none", "dimensions_of_bonding": 3, "is_polar": false, "nearest_neighbours_Å": {"Rh–Ga": 2.59, "Ru–Ga": 2.62, "Sc–Ru": 2.77}, "neighbours": {"Sc": "4 Ru at 2.77 Å, 1 Rh at 2.81 Å, 6 Ga (2 at 2.91 and 4 at 3.01 Å) and 2 Sc at 3.33 Å", "Ru": "3 Ga at 2.62 Å and 6 Sc at 2.77 Å", "Rh": "6 Ga at 2.59 Å and 3 Sc at 2.81 Å", "Ga": "2 Rh at 2.59 Å, 2 Ru at 2.62 Å and 6 Sc (2 at 2.91 and 4 at 3.01 Å)"}, "shortest_distances_of_other_pairs_Å": {"Ru–Ru": 3.33, "Rh–Rh": 3.33, "Ga–Ga": 3.33}, "lowest_mixture_of_other_formulas": [{"formula": "ScRuGa", "space_group": "P-62m", "share_of_atoms": 0.656, "formation_energy_eV_per_atom": -0.665, "structure_is_by_analogy": true}, {"formula": "Sc6Rh5Ga7", "space_group": "P6_3/mcm", "share_of_atoms": 0.258, "formation_energy_eV_per_atom": -0.919, "structure_is_by_analogy": true}, {"formula": "ScRh2Ga", "space_group": "Fm-3m", "share_of_atoms": 0.057, "formation_energy_eV_per_atom": -1.038, "structure_is_from": "the Materials Project"}, {"formula": "Sc4RuRh3", "space_group": "I4/mmm", "share_of_atoms": 0.029, "formation_energy_eV_per_atom": -0.98, "structure_is_by_analogy": true}], "energy_above_that_mixture_meV_per_atom": 68}, "notes_on_the_results": {"notes": ["DFT reaches this structure both by itself and after a learned potential has taken the relaxation's first steps. No distortion of lower symmetry was looked for, except any that an order of spins or orbitals brings, so the crystal may be unstable against one.", "No lower state came from starting with parallel spins."]}, "run_times": {"relaxation_and_ground_state": ["The learned potential PET-MAD, first guess at the structure, which DFT may not use (9 atoms): 10 s on 4 vCPUs (AMD EPYC).", "r²SCAN single point, 6 runs (9 atoms): from 11 s (275 k-points, light settings) to 24 s (735 k-points) on 4 vCPUs (AMD EPYC), summing to 1.7 min.", "r²SCAN relaxation, 3 runs (9 atoms): from 12 s (128 k-points, 4 steps) to 51 s (360 k-points, 10 steps) on 4 vCPUs (AMD EPYC), summing to 83 s.", "r²SCAN relaxation (9 atoms, 735 k-points, 5 steps): 14 s on 16 vCPUs (AMD EPYC).", "r²SCAN single point with band energies (9 atoms, 432 k-points, bands at 144 k-points): 11 s on 16 vCPUs (AMD EPYC).", "Together these used 20 vCPU-minutes."]}}